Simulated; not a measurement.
{"formula": "Ba3(PSe4)(PO4)", "space_group": "P-1", "property": "Seebeck coefficient against doping and temperature", "of": {"carriers": "electrons"}, "method": {"name": "Boltzmann equation at a constant relaxation time, on HSE06's bands with spin–orbit coupling, as our own script fitted them to its levels and r²SCAN's", "program": "The DFT code and BoltzTraP2 26.3.1", "known_error": "In our only tests with gaps over 1 eV in r²SCAN, on three oxides and TiCoSb, whose gaps reach 2.2 eV, it fell short of all 14 measured coefficients, typically by a third. Our checks add no k-points between the lines that a note describes, so a value can occasionally be off by several times what they show, above all where many bands cross near an edge, as in a supercell."}, "notes": ["Each mass is that of one parabolic band with as many electrons and the same conductivity or Seebeck coefficient.", "The values without an axis are for grains of all orientations side by side. In so low a symmetry the axes are the conductivity's principal ones, which are found anew at each doping and temperature.", "While one sign of carrier conducts, the coefficient depends on how the relaxation time changes with energy, and not on its length. The second set of values has scattering in proportion to the density of states, which in doped crystals missed measurements by more, nearly always falling short, and sometimes had the wrong sign.", "The highest power factor is sought among the dopings of 10¹⁷ to 10²¹ per cm³ that give the coefficient the carriers' own sign, and leave the Fermi level within 0.5 eV of the gap.", "Doping only moves the Fermi level in the static crystal's bands, which is crude at 10²¹ per cm³. Phonon drag and polarons are left out, and whether the crystal can be so doped or so heated isn't calculated.", "The remaining notes are on the crystal's structure and ground state.", "The gap in r²SCAN is typically 20 to 30% too narrow, by our tests."], "values": {"net_doping_per_cm3": [1e+18, 1e+19, 1e+20, 1e+21], "seebeck_coefficient_microvolt_per_K": {"300 K": [-503, -309, -137, -12], "600 K": [-588, -390, -197, -30], "900 K": [-626, -428, -231, -50]}, "seebeck_coefficient_with_scattering_by_density_of_states_microvolt_per_K": {"300 K": [-430, -238, -95, -10], "600 K": [-538, -342, -163, -20], "900 K": [-592, -394, -203, -31]}, "seebeck_coefficient_by_axis_microvolt_per_K": {"best conducting": {"300 K": [-505, -312, -140, -17], "600 K": [-593, -395, -202, -36], "900 K": [-632, -434, -237, -55]}, "second": {"300 K": [-508, -314, -140, -2], "600 K": [-587, -389, -193, -18], "900 K": [-620, -422, -224, -43]}, "third": {"300 K": [-471, -276, -103, 1], "600 K": [-556, -359, -171, -9], "900 K": [-600, -402, -208, -27]}}, "conductivity_over_relaxation_time_1e18_per_ohm_m_s": {"300 K": [0.04, 0.4, 3.9, 24], "600 K": [0.037, 0.37, 3.6, 23], "900 K": [0.033, 0.33, 3.2, 22]}, "conductivity_over_relaxation_time_by_axis_1e18_per_ohm_m_s": {"best conducting": {"300 K": [0.072, 0.72, 7.1, 50], "600 K": [0.068, 0.68, 6.6, 48], "900 K": [0.063, 0.63, 6.1, 46]}, "second": {"300 K": [0.037, 0.37, 3.7, 19], "600 K": [0.034, 0.34, 3.3, 18], "900 K": [0.03, 0.3, 2.9, 18]}, "third": {"300 K": [0.012, 0.11, 0.85, 3.5], "600 K": [0.008, 0.079, 0.69, 3.3], "900 K": [0.0063, 0.063, 0.57, 3.0]}}, "fermi_level_above_the_conduction_band_bottom_eV": {"300 K": [-0.08, -0.02, 0.07, 0.33], "600 K": [-0.22, -0.1, 0.03, 0.32], "900 K": [-0.39, -0.21, -0.01, 0.32]}, "conductivity_mass_in_electron_masses": {"300 K": [0.7, 0.7, 0.72, 1.2], "600 K": [0.76, 0.77, 0.79, 1.2], "900 K": [0.85, 0.85, 0.88, 1.3]}, "seebeck_mass_in_electron_masses": {"300 K": [1.1, 1.1, 1.2, 0.4], "600 K": [1.0, 1.0, 1.0, 0.49], "900 K": [0.93, 0.93, 0.9, 0.57]}, "highest_power_factor_over_relaxation_time_1e10_W_per_m_K2_s": {"300 K": 7.3, "600 K": 14, "900 K": 19}, "doping_at_that_power_factor_per_cm3": {"300 K": 1e+20, "600 K": 1e+20, "900 K": 2e+20}, "seebeck_coefficient_at_that_power_factor_microvolt_per_K": {"300 K": -140, "600 K": -169, "900 K": -180}, "gap_of_these_bands_eV": 2.33}, "structure": {"cell": {"a": 6.838, "b": 7.162, "c": 12.753, "alpha": 82.3, "beta": 78.69, "gamma": 80.84}, "sites": [["Ba", "2i", 0.0407, 0.1851, 0.3512], ["Ba", "2i", 0.291, 0.7293, 0.113], ["Ba", "2i", 0.3534, 0.3171, 0.623], ["P", "2i", 0.1395, 0.6953, 0.3858], ["P", "2i", 0.394, 0.803, 0.8076], ["O", "2i", 0.0474, 0.1729, 0.5625], ["O", "2i", 0.0697, 0.5597, 0.3208], ["O", "2i", 0.254, 0.5946, 0.4744], ["O", "2i", 0.2801, 0.8203, 0.3054], ["Se", "2i", 0.2002, 0.0564, 0.8661], ["Se", "2i", 0.2458, 0.5465, 0.8578], ["Se", "2i", 0.3416, 0.2342, 0.1121], ["Se", "2i", 0.466, 0.8367, 0.6305]], "relaxed_in": "r²SCAN", "starting_structure": "a calculated one from the Materials Project"}, "ground_state": {"method": "r²SCAN", "program": "dft", "energy_above_hull_meV_per_atom": 0, "magnetic_order": "none"}, "notes_on_the_results": {"notes": ["The bands are r²SCAN's, corrected by a fit to HSE06's own levels at 36 k-points. Near the edges the fit misses a point that is left out of it by about 1 meV, on average.", "The bands have a gap of 2.33 eV, against a gap of 1.75 eV in r²SCAN with spin–orbit coupling.", "The sums count the calculated bands' states within 1.2 eV of the band edges, with BoltzTraP2's limit on the Fermi function's argument (fd._FD_XMAX) set to 60. For the second set, our script finds the mean squared velocity at each energy in bins of 0.005 meV, on up to eight randomly shifted k-meshes.", "BoltzTraP2 interpolated the bands from 1,700 k-points that symmetry leaves distinct, and misses further points near the edges by about 1 meV. The crystal's lattice planes lie up to 12.4 Å apart, so each k-point near a band edge was put on a line of 16 across the zone, at right angles to those planes. As a check, the sums were repeated with lines of half as many, and with a Fourier series that is smoother from one line to the next, each time with other random shifts. That changes the given tables of Seebeck coefficients and conductivities by 1% or less, with a coefficient's size taken as at least 86 μV/K and at most 500."]}, "run_times": {"this_property": ["r²SCAN+SOC single point with band energies, 8 runs (26 atoms, 24 k-points): from 32 s (bands at 6 k-points) to 1.8 min (bands at 62 k-points) on 16 vCPUs (AMD EPYC), summing to 11 min.", "Gaussian-process model of a hybrid's correction to the bands, 3 runs: 2 to 3 s each on 4 vCPUs (AMD EPYC), summing to 8 s.", "HSE06+SOC single point with band energies, 5 runs (26 atoms, 8 k-points, bands at 6 k-points, light settings): 1.9 to 2.7 min each on 32 vCPUs, summing to 10 min.", "r²SCAN+SOC single point with band energies, 22 runs (26 atoms, 24 k-points): from 86 s to 19 min (both of those: bands at 62 k-points) on 16 vCPUs (Intel Xeon), summing to 92 min.", "BoltzTraP2, band interpolation and Boltzmann transport, 3 runs (26 atoms, 11 bands): from 14 s (852 irreducible k-points) to 32 s (1,700 irreducible k-points) on 4 vCPUs (AMD EPYC), summing to 77 s.", "Together these used 33 vCPU-hours."]}}